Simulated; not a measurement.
{"formula": "Ba3Zn2Ge4", "space_group": "C2/m", "property": "orbital make-up of the electronic states", "method": {"name": "r²SCAN, with Löwdin's projections of the states", "program": "our DFT code", "known_error": "In our tests on 61 crystals, our DFT code and VASP agreed within 0.05 eV on a centre and 1 point on a share nine times in ten, but another choice of orbitals often changes a share by 10 to 60% of itself, and typically moves a centre by 0.1 eV, or by 0.3 for an early metal's d and 0.7 for a metal's p."}, "notes": ["Our DFT code projects the states on free atoms' orbitals, made orthogonal by Löwdin's method, and our own script averages over energy, so counts and shares are approximate.", "A shell's centre is the mean energy of the middle 80% of its filled states, over all its element's atoms, and its marks are the means around their 10% and 90% points. Its count includes its share of the bonds, so a formally empty shell has one too.", "In our tests against measurement (in arXiv:1505.05245 and arXiv:2007.11150), r²SCAN put the d states of Zn and Cd 1.6 to 3.2 eV too high.", "Energies are from the Fermi level, and states are counted down to −17 eV. A shell may have gaps between its marks, so its centre is a mean and needn't be a level. Weight in a distant band can pull a mark far out, and the centre too.", "Densities of states are of both spins, and are converged to about 5%, except beside narrow peaks and in dips. Those at the Fermi level are averaged over about 0.1 eV, so beside a steep edge they take in its tail.", "The rest of the states lies in shells that aren't named, such as most elements' outer s, or in no orbital, as between the atoms. Most metals' empty p shells aren't projected on, so their neighbours' counts and shares take in part of that weight.", "The empty d shell of Ba is projected on for the shares, and not for the counts.", "The d shell of Ba is wide enough to take in part of the neighbours' states, so its weight at the Fermi level can be too high.", "These states are calculated without spin–orbit coupling, which would split Ba 5p."], "values": {"filled_shells": {"Ba 5p": {"electrons_per_atom": 6.0, "centre_eV": -13.84, "lower_mark_eV": -14.1, "upper_mark_eV": -13.3}, "Zn 3d": {"electrons_per_atom": 10.0, "centre_eV": -7.63, "lower_mark_eV": -8.0, "upper_mark_eV": -7.3}, "Ge 4s": {"electrons_per_atom": 1.6, "centre_eV": -8.5, "lower_mark_eV": -10.3, "upper_mark_eV": -4.6}, "Ge 4p": {"electrons_per_atom": 3.7, "centre_eV": -2.36, "lower_mark_eV": -6.7, "upper_mark_eV": -0.7}}, "states_at_the_fermi_level_per_eV_per_atom": 0.22, "mean_states_per_eV_per_atom_in_ranges_from_the_fermi_level": {"−1.5 to 0 eV": 0.43, "−0.3 to 0 eV": 0.17, "0 to 0.3 eV": 0.29, "0 to 1.5 eV": 0.4}, "shares_at_the_fermi_level_percent": {"Ba 5d": 54, "Ge 4p": 32, "Ge 4s": 5, "the rest": 9}, "states_at_the_fermi_level_per_eV_per_atom_of_its_element": {"Ba 5d": 0.36, "Zn 3d": 0.004, "Ge 4s": 0.023, "Ge 4p": 0.16}}, "structure": {"cell": {"a": 12.518, "b": 4.378, "c": 9.037, "beta": 92.9}, "sites": [["Ba", "2a", 0, 0, 0], ["Ba", "4i", 0.3389, 0, 0.3286], ["Zn", "4i", 0.3865, 0, 0.7127], ["Ge", "4i", 0.061, 0, 0.3895], ["Ge", "4i", 0.2876, 0, 0.9451]], "relaxed_in": "r²SCAN", "starting_structure": "a calculated one from the Alexandria database"}, "ground_state": {"method": "r²SCAN", "program": "our DFT code", "energy_above_hull_meV_per_atom": 0, "magnetic_order": "none"}, "notes_on_the_results": {"notes": ["Within 1.5 eV of the Fermi level the density of states, per eV and atom and averaged over about 0.1 eV, is highest (0.66) at the lower end of that range. Within 1.5 eV of the Fermi level it is lowest (0.16) at −0.20 eV."]}, "run_times": {"this_property": ["Our DFT code, r²SCAN single point with density of states, 2 runs (9 atoms, 324 k-points, 2,048-point k-mesh for the density of states): 59 to 63 s each on 16 vCPUs (AMD EPYC).", "Of these, the runs added for the analysis of the shells (methods run: r²SCAN) used 16 vCPU-minutes.", "Of these, the runs added for the analysis of the Fermi level (methods run: r²SCAN) used 17 vCPU-minutes.", "A calculation may also rest on runs that weren't added for it."]}}